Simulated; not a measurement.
{"formula": "EuCu4As2", "space_group": "R-3m", "property": "magnetic ground state among collinear orders", "method": {"name": "r²SCAN", "program": "dft", "known_error": "On compounds whose moments are Eu's in our tests, it told rightly whether a magnet has a net moment or is an antiferromagnet in 40 of 65, gave a net moment to 25 of the 51 antiferromagnets, and gave moments to all 6 that have no magnetic order. Its competing phases and elements may have used one too. Put on one zero, their energies agreed within 0.13 meV per atom in nine of ten, but about one magnetic run in fifty ended in another state."}, "notes": ["The moments are spins alone, and a site's is that within a sphere whose radius is about 0.4 of its atom's shortest bond.", "The polarisation is averaged over about 0.1 eV.", "Eu's filled 4f levels lie too high, and can add states of one spin at the Fermi level, so the polarisation may be far too large.", "r²SCAN puts Eu's filled 4f levels too high, which narrows the gap of a compound of divalent Eu or closes it, and its volume can be 5% too small. It also binds trivalent Eu too weakly, by about 0.6 eV for each Eu atom beyond its usual error, in our test against measurement.", "r²SCAN can choose the wrong magnetic order in a metal."], "caution": "Some of these results are doubtful; see the notes after them.", "values": {"magnetic_order": "ferromagnetic", "kind_of_order_is_decided_in_this_method": true, "net_moment_μB_per_formula_unit": 6.87, "magnetisation_T": 0.71, "site_moments_μB": {"Eu": 6.74, "As": -0.03}, "spin_polarisation_at_fermi_level_percent": 41, "list_of_orders": [{"order": "parallel spins", "energy_meV_per_magnetic_atom": 0}, {"order": "spins opposed in 1/3 of the Eu–Eu pairs at 4.13 Å, 2/3 at 7.16 Å and 2/3 at 8.03 Å", "energy_meV_per_magnetic_atom": 4.1}, {"order": "spins opposed in none of the Eu–Eu pairs at 4.13 Å, none at 7.16 Å and all at 8.03 Å", "energy_meV_per_magnetic_atom": 10.0}, {"order": "spins opposed in 2/3 of the Eu–Eu pairs at 4.13 Å, 2/3 at 7.16 Å and 2/3 at 8.03 Å", "energy_meV_per_magnetic_atom": 10.9}]}, "structure": {"cell": {"a": 4.131, "c": 23.011}, "sites": [["Eu", "3a", 0, 0, 0], ["Cu", "6c", 0, 0, 0.1459], ["Cu", "6c", 0, 0, 0.4402], ["As", "6c", 0, 0, 0.2513]], "relaxed_in": "r²SCAN", "starting_structure": "a measured one from the Crystallography Open Database"}, "ground_state": {"method": "r²SCAN", "program": "dft", "energy_above_hull_meV_per_atom": 24}, "notes_on_the_results": {"notes": ["By their coarse meshes of k-points, the list's energies can be several meV off.", "This is the lowest state found from six collinear starts. The list's distances and energies, per Eu, are from rougher runs with fewer k-points, on the structure relaxed from parallel spins. With the two compared states relaxed and with the full k-points, the best other state lies 4.7 meV per Eu higher. The list leaves out further states, from +11.2 up.", "By our own fit to the orders' energies, the couplings compete. So a non-collinear order, which this search leaves out, may be lower."]}}